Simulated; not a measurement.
{"formula": "WCl6", "space_group": "P-3m1", "property": "infrared spectrum", "method": {"name": "r²SCAN+rVV10, from the harmonic vibrations at Γ and the Born charges, with the response to a field in r²SCAN", "program": "dft", "known_error": "In our tests of r²SCAN on 200 measured infrared and Raman lines of 41 crystals, half of the frequencies were within 1.6% and nine in ten within 7%, soft ones worst, but no intensity was compared with a measurement."}, "notes": ["By symmetry, the optical modes are 7A1g + 10Eg, seen in Raman spectra alone; 7A2u + 10Eu, seen in infrared spectra alone; and 3A1u + 3A2g, seen in neither.", "The lines are at their harmonic, transverse frequencies. Stability away from Γ wasn't calculated. Only some are described one by one, mostly the strongest. Intensities are areas, averaged over directions and for a mole of the formula as it's written. A relative one has the largest as 100, and is null where symmetry forbids the line. Brackets give the direction of the field that is absorbed. Only the main shares of the kinetic energy are given.", "The values leave out spin–orbit coupling."], "caution": "The crystal's structure or ground state is in some doubt; see the notes after the results.", "structure": {"cell": {"a": 10.423, "c": 5.618}, "sites": [["W", "1a", 0, 0, 0], ["W", "2d", "1/3", "2/3", 0.4877], ["Cl", "6i", 0.1037, 0.8963, 0.2353], ["Cl", "6i", 0.2297, 0.7703, 0.7234], ["Cl", "6i", 0.437, 0.563, 0.2521]], "relaxed_in": "r²SCAN+rVV10", "starting_structure": "a calculated one from the Materials Project"}, "values": {"infrared_active_lines": 17, "strongest_line_cm-1": 341, "its_intensity_km_per_mol": 874, "total_intensity_km_per_mol": 1765, "highest_polar_longitudinal_frequency_cm-1": 407, "lines": [{"frequency_cm-1": 32, "symmetry": "A1g", "relative_intensity": null, "raman_active": true, "kinetic_energy": "Cl 52%, W 48%", "motion": "shifts WCl₆ groups"}, {"frequency_cm-1": 161, "symmetry": "Eu (⊥ c)", "relative_intensity": 23, "raman_active": false, "kinetic_energy": "Cl 62%, W 38%", "motion": "bends WCl₆ groups"}, {"frequency_cm-1": 163, "symmetry": "A2u (∥ c)", "relative_intensity": 14, "raman_active": false, "kinetic_energy": "Cl 61%, W 39%", "motion": "bends WCl₆ groups"}, {"frequency_cm-1": 333, "symmetry": "A2u (∥ c)", "relative_intensity": 61, "raman_active": false, "kinetic_energy": "Cl 85%", "motion": "stretches W–Cl antisymmetrically"}, {"frequency_cm-1": 341, "symmetry": "Eu (⊥ c)", "relative_intensity": 100, "raman_active": false, "kinetic_energy": "Cl 84%, W 16%", "motion": "stretches W–Cl antisymmetrically"}, {"frequency_cm-1": 347, "symmetry": "A2u (∥ c)", "relative_intensity": 3, "raman_active": false, "kinetic_energy": "Cl 83%, W 17%", "motion": "stretches W–Cl antisymmetrically"}, {"frequency_cm-1": 410, "symmetry": "A1g", "relative_intensity": null, "raman_active": true, "kinetic_energy": "Cl 100%", "motion": "stretches W–Cl symmetrically"}], "all_absorbing_lines_cm-1": [32, 50, 74, 121, 130, 161, 163, 172, 175, 205, 211, 324, 333, 341, 347, 372, 407], "their_relative_intensities": [0, 0, 0, 0, 0, 23, 14, 1, 0, 0, 0, 0, 61, 100, 3, 0, 0]}, "ground_state": {"method": "r²SCAN+rVV10", "program": "dft", "energy_above_hull_meV_per_atom": 0, "magnetic_order": "none"}, "notes_on_the_results": {"notes": ["The Born charges, as means over directions and each element's atoms, are 6.54 for W and −1.09 for Cl.", "The remaining notes are on the crystal's structure and ground state.", "In our tests on crystals of molecules, so narrow a gap in r²SCAN+rVV10 was typically 25 to 40% narrower than HSE06's."]}, "run_times": {"this_property": ["r²SCAN+rVV10 finite-difference Γ-point phonons with their ground state (21 atoms, 36 k-points): 9.6 min on 16 vCPUs (Intel Xeon).", "r²SCAN DFPT permittivity and Born charges with their ground state (21 atoms, 36 k-points, 6×6×6 k-mesh for the field's response in a reduced basis): 5.8 min on 16 vCPUs (Intel Xeon).", "Together these used 4.1 vCPU-hours."]}}